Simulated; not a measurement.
{"formula": "VMo2Si", "space_group": "Ama2", "property": "Bader charges", "method": {"name": "r²SCAN, with Bader's analysis of the density", "program": "our DFT code", "known_error": "In our tests on over 100 crystals, our DFT code's and VASP's mean charges of an element differed by 0.01 e in the median, and by about 0.3 e at most, in perchlorates, where our DFT code's match a calculation with all the electrons."}, "notes": ["Sites are numbered by element in the order of the structure's list, and are given only where an element's atoms differ by 0.05 e or more.", "A Bader charge is not an oxidation state: in a salt it's usually smaller, and in an alloy it also counts how the atoms share the space.", "Our own script averages the atoms' charges, and gives any maximum of the density on a bond between two like atoms of a non-metal or metalloid to those atoms.", "Electrons between the atoms, as in an electride, count as an atom's unless the density has a maximum there."], "values": {"mean_charges_e": {"V": 0.85, "Mo": -0.01, "Si": -0.83}, "charges_of_unlike_sites_e": {"Mo1": 0.06, "Mo2": -0.08}, "mean_basin_volumes_Å3": {"V": 10.1, "Mo": 15.2, "Si": 15.2}}, "structure": {"cell": {"a": 4.867, "b": 6.769, "c": 6.769}, "sites": [["V", "4b", 0.25, 0.125, 0], ["Mo", "4a", 0, 0, 0.3762], ["Mo", "4b", 0.25, 0.3758, 0.251], ["Si", "4b", 0.25, 0.2558, 0.6257]], "relaxed_in": "r²SCAN", "starting_structure": "a calculated one from the Open Quantum Materials Database"}, "ground_state": {"method": "r²SCAN", "program": "our DFT code", "energy_above_hull_meV_per_atom": 0, "magnetic_order": "none"}, "run_times": {"this_property": ["Our DFT code, r²SCAN single point with Bader charges (8 atoms, 768 k-points): 57 s on 4 vCPUs (AMD EPYC)."]}}